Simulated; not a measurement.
{"formula": "Sc3In2Ga", "space_group": "P4/mmm", "property": "electric field gradients and quadrupole couplings", "method": {"name": "r²SCAN", "program": "dft", "known_error": "In our tests on 74 crystals, none a known magnet or with a U, 83 quadrupole couplings lay typically 10% from the measured ones, but small ones can be far off, and in four salts with nearly degenerate d orbitals Fe's Mössbauer splittings were mostly 1.6 to 3 times too large."}, "notes": ["The gradients are for atoms at rest. Vzz is the tensor's principal value of largest size. A coupling is the size of eQVzz/h, for the isotope's tabulated quadrupole moment Q (Stone, IAEA, INDC(NDS)-0833, 2021). A site's number counts its element's sites in the structure's order.", "Spin–orbit coupling is left out, which can move the gradients at and beside In. In our tests it moved some heavy elements' by next to nothing, and Bi's in Bi₂Se₃ by over half.", "The gradients are those of the magnetic state, whose order, uneven filling of the orbitals or slight distortion can give a site a gradient or an asymmetry that the structure's symmetry forbids. Where it makes a site's atoms differ, the largest is given. An NQR line leaves out the hyperfine field of that order, which would split it.", "The remaining notes are on the crystal's structure and ground state.", "r²SCAN can give a metal moments that are too large, or that the real one lacks, and can choose the wrong order."], "caution": "Some of these results are doubtful; see the notes after them.", "values": {"sites": {"Sc1": {"Vzz_1e21_V_per_m2": 1.4, "asymmetry": 0.0, "isotope": "45Sc", "quadrupole_coupling_size_MHz": 7.46, "highest_NQR_line_MHz": 1.6}, "Sc2": {"Vzz_1e21_V_per_m2": 0.39, "asymmetry": 0.0, "isotope": "45Sc", "quadrupole_coupling_size_MHz": 2.05, "highest_NQR_line_MHz": 0.439}, "In": {"Vzz_1e21_V_per_m2": -12.6, "asymmetry": 0.0, "isotope": "115In", "quadrupole_coupling_size_MHz": 236, "highest_NQR_line_MHz": 39.3}, "Ga": {"Vzz_1e21_V_per_m2": -8.98, "asymmetry": 0.0, "Vzz_axis": "along c", "isotope": "69Ga", "quadrupole_coupling_size_MHz": 37.1, "highest_NQR_line_MHz": 18.6}}}, "structure": {"cell": {"a": 3.157, "c": 12.664}, "sites": [["Sc", "1a", 0, 0, 0], ["Sc", "2g", 0, 0, 0.3504], ["In", "2h", 0.5, 0.5, 0.1738], ["Ga", "1d", 0.5, 0.5, 0.5]], "relaxed_in": "r²SCAN", "starting_structure": "a calculated one from the Alexandria database"}, "ground_state": {"method": "r²SCAN", "program": "dft", "energy_above_hull_meV_per_atom": 19, "magnetic_order": "antiferromagnetic", "kind_of_order_is_decided_in_this_method": false}, "notes_on_the_results": {"notes": ["By Löwdin's projections, Ga's p orbital along the axis of Vzz holds 1.03 electrons, and the two across it 0.77 each on average. These counts move charge from anions to cations, so they compare only between sites with like neighbours, and to about 0.03 electron. In our tests such counts followed large changes of a gradient, but not always those of about 10%.", "At Sc1, Sc2 and In, a coarser mesh of k-points may change the gradient by up to a quarter, or by 0.04 × 10²¹ V/m² where it is small.", "The remaining notes are on the crystal's structure and ground state.", "The magnetic order is undecided, since the lowest states are too close to rank with confidence."]}, "run_times": {"this_property": ["r²SCAN single point with electric field gradients, 2 runs (12 atoms, spin-polarised): 48 s (338 k-points) and 66 s (784 k-points) on 16 vCPUs (AMD EPYC).", "r²SCAN single point (12 atoms, 338 k-points, spin-polarised): 47 s on 16 vCPUs (AMD EPYC).", "Together these used 43 vCPU-minutes."]}}